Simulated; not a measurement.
{"material": "amorphous In₅₇Zn₄₃ oxide", "nominal_atomic_percent": {"In": 24.95, "O": 56.24, "Zn": 18.82}, "how_its_cells_were_made": "The learned potential PET-MAD-S 1.6 cooled 6 melts of about 99 atoms (starting temperature 2900 to 3500 K) at 64 to 230 K/ps, with its pressure corrected to DFT's, to 45% of their starting temperature, and then to 300 K in a few ps. VASP, in r²SCAN+rVV10 without spin, then relaxed each glass's atoms and volume at 0 K. Springs kept the hot anions from pairing. So fast a quench leaves more disorder than a real glass has, and the composition may really crystallise or unmix.", "cell": "Number 5 of 6. One cell's values scatter about the glass's.", "atoms_in_the_cell": {"In": 26, "O": 58, "Zn": 19}, "structure": {"method": "A learned potential's quench, last relaxed in r²SCAN+rVV10 by our DFT code.", "cubic_cell_side_angstrom": 10.969, "positions_angstrom": {"In": [[3.14, 5.49, 7.49], [7.0, 10.78, 8.56], [5.91, 2.55, 2.81], [8.77, 3.76, 1.97], [6.37, 1.08, 5.37], [5.82, 6.4, 2.37], [0.49, 9.09, 3.98], [9.08, 0.92, 3.62], [10.71, 5.27, 9.65], [8.79, 8.71, 1.5], [6.12, 7.79, 6.39], [10.57, 8.65, 9.65], [2.3, 0.17, 10.22], [6.35, 9.48, 3.48], [8.6, 5.57, 7.23], [9.13, 6.75, 4.2], [8.18, 2.98, 9.7], [9.23, 9.97, 6.3], [0.71, 6.23, 2.19], [4.81, 2.89, 10.35], [2.6, 5.99, 10.73], [3.44, 0.47, 2.47], [10.83, 0.89, 1.05], [6.11, 4.79, 5.13], [2.41, 3.31, 1.72], [5.34, 9.04, 0.46]], "O": [[1.62, 4.57, 3.15], [7.24, 3.93, 6.78], [6.69, 1.4, 9.95], [10.35, 2.38, 2.61], [4.42, 2.15, 1.46], [0.85, 1.25, 8.96], [3.6, 10.17, 0.66], [7.51, 6.41, 5.51], [5.01, 8.83, 5.04], [7.58, 7.66, 2.98], [3.7, 6.81, 9.17], [2.44, 1.35, 6.57], [6.45, 4.15, 9.96], [2.46, 1.93, 3.68], [4.08, 3.81, 8.35], [1.83, 1.44, 0.98], [5.15, 5.97, 6.81], [2.05, 7.18, 6.89], [5.2, 2.88, 4.83], [7.03, 9.95, 1.37], [1.14, 7.29, 9.79], [10.25, 5.52, 5.82], [9.87, 5.17, 3.03], [7.22, 6.44, 8.69], [7.69, 1.92, 1.95], [7.8, 10.46, 4.7], [5.37, 0.45, 3.52], [6.86, 4.52, 2.83], [9.03, 7.53, 10.8], [2.75, 10.03, 8.42], [2.44, 4.37, 5.83], [10.42, 7.85, 2.6], [5.95, 9.04, 9.46], [9.48, 3.87, 8.31], [0.84, 4.92, 0.45], [4.63, 5.77, 3.94], [3.62, 1.5, 9.38], [2.23, 9.83, 3.08], [9.69, 10.52, 2.17], [3.67, 4.37, 0.43], [10.79, 9.74, 7.77], [10.77, 2.74, 5.6], [2.44, 7.18, 1.43], [0.68, 9.95, 0.09], [4.88, 8.35, 2.41], [7.98, 2.27, 4.75], [1.79, 7.34, 4.08], [5.66, 0.43, 7.12], [6.04, 6.87, 0.35], [1.34, 4.46, 8.42], [7.58, 9.0, 7.28], [9.96, 6.82, 8.3], [9.39, 1.53, 10.67], [8.68, 0.86, 7.44], [8.76, 10.02, 9.71], [8.96, 4.55, 0.03], [10.08, 8.25, 5.38], [10.73, 10.91, 4.87]], "Zn": [[2.73, 5.67, 4.42], [1.25, 10.96, 7.44], [10.97, 3.8, 3.98], [5.88, 4.47, 8.07], [1.08, 1.36, 4.97], [2.02, 8.99, 1.22], [2.24, 2.69, 8.46], [3.5, 8.27, 3.86], [7.94, 8.23, 9.16], [7.61, 5.88, 10.65], [9.97, 0.59, 8.96], [5.51, 7.02, 9.34], [0.54, 4.21, 6.65], [7.73, 0.58, 0.49], [3.31, 2.73, 5.28], [3.9, 0.47, 7.67], [2.4, 8.18, 8.47], [8.92, 2.62, 6.49], [0.19, 7.14, 6.66]]}}, "density": {"method": "The volume that VASP's r²SCAN+rVV10 gave after the learned potential's quench.", "known_error": "It was 4% from the measured density (root mean square) in 45 oxide glasses and dense films.", "g_per_cm3": 6.49}, "thermal_conductivity": {"method": "Calculated by the harmonic theory of Allen and Feldman, in r²SCAN+rVV10 without spin, by our plane-wave PAW DFT code. That relaxed the cell's atoms again at its volume, to 0.003 eV/Å, and found its force constants by perturbation theory, at 500 eV and Γ. They were interpolated to 4×4×4 wavevectors, with the long-ranged forces of the Born charges. A mode's diffusivity sums its couplings to the others by the heat flux, and we gave that sum's delta function a Gaussian's standard deviation of 0.92 meV, which is four spacings of the lower half of the modes. The modes have Bose–Einstein statistics, and the structure is frozen at every temperature. Anharmonicity, the long free paths of sound waves, any electrons' heat and a film's interfaces are left out.", "known_error": "It usually reads low, and it failed its check on films. For about 55 bulk oxide glasses at room temperature, it gave a median 0.8 of the measured value, and 0.65 to 1.1 for eight in ten. About a quarter of those were measured as diffusivities, which we multiplied by our own heat capacities. For 19 oxide and nitride films the median was 0.8 too, but that range was 0.5 to 1.6, and it predicted the changes between one laboratory's films no better than assuming none. In–Zn and In–Ga–Zn oxides read 0.45 to 0.75, and no oxide of Hf or Zr could be checked. Other temperatures are nearly unchecked, and the cold values can be much lower still, as Si₃N₄'s was at 100 K.", "at_300_k_w_per_m_k": 0.826, "along_x_y_and_z_at_300_k_w_per_m_k": [0.841, 0.845, 0.792], "by_temperature_w_per_m_k": {"100 K": 0.474, "150 K": 0.617, "200 K": 0.715, "250 K": 0.781, "300 K": 0.826, "400 K": 0.879, "500 K": 0.907, "600 K": 0.923}}, "dielectric_response": {"method": "Perturbation theory in r²SCAN+rVV10 by our DFT code, on a shifted 2×2×2 mesh, with the ions' part from the harmonic modes at Γ. One soft mode can dominate that part in a cell.", "known_error": "These weren't themselves checked against measurements. In 356 oxide cells both constants were a median 2% above those of a method in VASP, whose static constant erred by about 25% against measured oxides. That one was 1.6 to 1.8 times too high for five of nine films with much La or Zr, and only 0.4 to 0.6 of the four highest measured constants, those of Nb₂O₅, SrTa₂O₆, LaLuO₃ and a bismuth borate.", "electronic_dielectric_constant": 4.52, "static_dielectric_constant": 17.4, "mean_born_charges_e": {"In": 3.22, "O": -2.14, "Zn": 2.14}}, "notes_on_the_results": {"remarks": ["1 of the 6 melts showed Bragg peaks at first, and ended amorphous only when cooled again, faster."]}, "run_times": ["r²SCAN+rVV10 relaxation, perturbation theory with a field and Allen–Feldman sums in our DFT code (103 atoms): 702 s on 16 vCPUs (AMD EPYC)."]}